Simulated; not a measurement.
{"material": "amorphous In₄₁Sn₃₅Ga₂₄ oxide", "family": "amorphous oxide semiconductors", "design": {"base": "In", "second": "Ga", "second_percent": 24, "third": "Sn", "third_percent": 35, "fourth": null, "fourth_percent": 0}, "nominal_atomic_percent": {"Ga": 8.97, "In": 15.33, "O": 62.62, "Sn": 13.08}, "method": "One cell of this glass, which learned potentials quenched from the melt and DFT then relaxed. One cell's values scatter about the glass's. Springs kept the hot anions from pairing. So fast a quench leaves more disorder than a real glass has, and the composition may really crystallise or unmix. VASP then calculated the cells in r²SCAN+rVV10 at one k-point, without spin. A cell counts as relaxed if no force is over 0.15 eV/Å. A learned potential proposes how the ions follow a strain or a field, and directions in which it slides are pinned. That can leave one cell's modulus a fifth too high. The moduli are Voigt's averages, an upper bound. Neighbours are counted within 1.32 times the cation's usual distance to its three nearest anions, and their means are over the cations. The mean bond length averages each kind of bond's median. The formation energy is from the elements' crystals and molecules, whose runs had their own cutoff and k-meshes, with no correction. The electrons' responses are plain r²SCAN's. The spectrum is of independent electrons on a finer mesh, with the empty bands raised by HSE06's shift. Tauc's line is fitted where α is 30,000 to 200,000 per cm, and no gap is given where it ends well below the cells' lowest transitions. The index is at 633 nm, from ε∞ in a finite field, with that spectrum's dispersion.", "check_against_measurements": {"summary": "Against measurements on dense films and bulk glasses of oxides and oxynitrides, this method's mean error, and its root-mean-square error in a change, were: density 1% low and 5% (45 cases); Young's modulus 18% low and 21% (29 cases); index 1% high and 3% (34 cases); dielectric constant κ 3% low and 37% (76 cases); Tauc gap 13% low and 23% (31 cases, and 1 with no value). Over amorphous materials of all sorts, they were 1% high and 2% for 50 bond lengths, and 1% high and 13% for 53 coordination numbers. No formation energy or thermal conductivity was compared.", "properties": {"density": {"bar": "met", "least_change_taken_as_resolved": "12%"}, "Young's modulus": {"bar": "missed, with an error in a change of 21% (23% among films), against a bar of 11% and 64% for predicting no change", "least_change_taken_as_resolved": "26%"}, "refractive index": {"bar": "missed, with an error in a change of 4.1% among films, against a bar of 3.5% and 19% for predicting no change", "least_change_taken_as_resolved": "7%"}, "dielectric constant κ": {"bar": "missed, with an error in a change of 37% (45% among films), against a bar of 15% and 90% for predicting no change", "least_change_taken_as_resolved": "57%"}, "mean bond length": {"bar": "missed, with an error in a change of 2.7% among films, against a bar of 2% and 22% for predicting no change", "least_change_taken_as_resolved": "4%"}, "mean coordination number": {"bar": "missed, with an error in a change of 13% (15% among films), against a bar of 10% and 69% for predicting no change", "least_change_taken_as_resolved": "17%"}}}, "atoms_in_the_cell": {"Ga": 8, "In": 16, "O": 62, "Sn": 13}, "density_g_per_cm3": 6.482, "youngs_modulus_gpa": 107.012, "mean_coordination": 5.541, "mean_bond_length_angstrom": 2.074, "formation_energy_ev_per_atom": -1.82, "bulk_modulus_gpa": 108.204, "shear_modulus_gpa": 40.074, "failures": [], "structure_from_the_learned_potential": {"cubic_cell_side_angstrom": 10.844, "positions_angstrom": {"Ga": [[7.609, 7.27, 1.096], [5.405, 5.591, 10.75], [1.97, 5.654, 4.089], [3.025, 0.837, 1.88], [7.561, 9.449, 3.403], [0.222, 5.433, 0.815], [9.922, 0.409, 5.075], [2.946, 3.954, 10.624]], "In": [[9.195, 9.147, 7.437], [4.346, 3.301, 5.162], [8.342, 4.324, 2.592], [5.204, 6.366, 3.208], [4.587, 10.665, 4.29], [6.855, 0.746, 6.243], [6.496, 3.74, 7.92], [0.184, 3.697, 8.847], [7.472, 6.749, 5.808], [2.16, 10.38, 9.641], [1.241, 2.497, 4.549], [3.155, 4.7, 7.773], [10.056, 9.018, 0.042], [5.889, 8.504, 8.833], [8.583, 5.962, 9.048], [2.269, 7.378, 9.392]], "O": [[4.611, 1.471, 0.84], [10.696, 4.373, 6.82], [3.383, 9.506, 5.528], [1.494, 5.805, 2.305], [6.708, 5.015, 9.581], [9.977, 4.91, 10.167], [6.831, 5.621, 1.63], [1.235, 3.797, 0.467], [9.669, 5.874, 2.041], [2.556, 3.939, 4.031], [6.44, 10.063, 4.877], [8.408, 5.025, 4.565], [1.5, 1.716, 2.545], [0.941, 7.084, 0.248], [2.505, 5.787, 6.057], [8.589, 7.533, 10.379], [5.492, 6.998, 5.211], [3.096, 8.8, 0.071], [2.603, 2.863, 6.414], [4.915, 4.524, 6.776], [9.577, 2.688, 1.806], [4.485, 4.156, 0.821], [8.834, 0.08, 3.633], [1.375, 5.689, 8.477], [7.14, 2.584, 2.528], [0.999, 0.487, 4.916], [8.874, 8.482, 1.912], [10.014, 2.391, 4.95], [9.103, 10.071, 9.269], [7.057, 2.797, 5.964], [6.762, 10.579, 2.074], [3.151, 7.132, 3.96], [9.967, 0.165, 0.944], [6.315, 8.116, 2.491], [8.91, 0.398, 6.711], [4.713, 1.249, 6.066], [1.804, 0.339, 7.668], [3.75, 9.983, 2.408], [2.401, 3.084, 9.02], [7.885, 5.225, 7.152], [8.697, 2.971, 8.11], [4.999, 2.581, 8.852], [7.546, 1.538, 10.681], [5.28, 4.314, 3.593], [4.127, 7.714, 7.997], [2.01, 0.855, 0.296], [4.091, 7.035, 1.548], [9.745, 7.114, 7.555], [0.717, 8.634, 2.695], [5.883, 9.867, 10.422], [5.93, 7.402, 10.681], [7.274, 8.239, 7.382], [3.65, 5.54, 9.796], [0.282, 6.391, 4.709], [10.576, 1.848, 9.709], [10.45, 9.4, 5.769], [4.145, 1.706, 3.412], [8.449, 7.989, 4.422], [6.837, 0.576, 8.326], [1.748, 8.027, 6.919], [0.742, 8.967, 9.343], [4.055, 0.143, 8.956]], "Sn": [[8.286, 1.011, 1.792], [3.456, 1.598, 7.708], [0.524, 6.344, 6.729], [0.332, 1.864, 0.87], [1.498, 9.889, 6.18], [2.197, 7.646, 1.827], [5.671, 0.981, 9.972], [4.999, 8.917, 1.105], [5.245, 2.887, 2.166], [3.68, 7.522, 5.984], [8.901, 3.692, 6.046], [10.054, 7.456, 3.312], [8.749, 1.156, 8.998]]}}, "structure_relaxed_by_dft": {"cubic_cell_side_angstrom": 10.809, "positions_angstrom": {"Ga": [[7.611, 7.228, 1.097], [5.383, 5.585, 10.742], [1.969, 5.629, 4.069], [3.008, 0.827, 1.88], [7.523, 9.402, 3.401], [0.208, 5.433, 0.81], [9.899, 0.41, 5.047], [2.928, 3.931, 10.597]], "In": [[9.177, 9.111, 7.412], [4.365, 3.291, 5.156], [8.312, 4.3, 2.582], [5.183, 6.335, 3.196], [4.574, 10.626, 4.276], [6.846, 0.729, 6.221], [6.478, 3.723, 7.904], [0.182, 3.674, 8.809], [7.44, 6.722, 5.793], [2.15, 10.353, 9.603], [1.251, 2.505, 4.537], [3.155, 4.691, 7.756], [10.045, 8.979, 0.04], [5.862, 8.499, 8.799], [8.544, 5.939, 9.018], [2.265, 7.355, 9.368]], "O": [[4.594, 1.459, 0.833], [10.666, 4.349, 6.781], [3.379, 9.482, 5.522], [1.482, 5.801, 2.282], [6.681, 4.99, 9.563], [9.94, 4.889, 10.129], [6.797, 5.584, 1.614], [1.214, 3.784, 0.473], [9.607, 5.881, 2.03], [2.587, 3.926, 3.989], [6.414, 10.006, 4.879], [8.372, 5.012, 4.543], [1.485, 1.712, 2.546], [0.919, 7.108, 0.255], [2.507, 5.761, 6.029], [8.589, 7.5, 10.346], [5.468, 6.976, 5.195], [3.101, 8.789, 0.066], [2.598, 2.869, 6.386], [4.916, 4.527, 6.761], [9.538, 2.687, 1.795], [4.457, 4.137, 0.837], [8.781, 0.083, 3.623], [1.363, 5.668, 8.455], [7.111, 2.555, 2.53], [1.017, 0.493, 4.895], [8.843, 8.478, 1.916], [9.98, 2.39, 4.909], [9.071, 10.028, 9.249], [7.023, 2.777, 5.933], [6.694, 10.541, 2.076], [3.137, 7.129, 3.934], [9.94, 0.155, 0.954], [6.295, 8.075, 2.501], [8.908, 0.404, 6.705], [4.701, 1.237, 6.05], [1.776, 0.351, 7.639], [3.719, 9.925, 2.41], [2.383, 3.06, 8.989], [7.856, 5.201, 7.127], [8.675, 2.959, 8.079], [4.964, 2.581, 8.828], [7.525, 1.532, 10.651], [5.294, 4.296, 3.589], [4.113, 7.677, 7.972], [2.007, 0.865, 0.288], [4.087, 6.999, 1.522], [9.705, 7.084, 7.521], [0.727, 8.631, 2.704], [5.879, 9.852, 10.392], [5.932, 7.395, 10.64], [7.25, 8.216, 7.357], [3.626, 5.533, 9.778], [0.275, 6.362, 4.687], [10.546, 1.829, 9.678], [10.415, 9.352, 5.716], [4.122, 1.69, 3.401], [8.42, 7.965, 4.428], [6.814, 0.581, 8.299], [1.737, 7.997, 6.88], [0.738, 8.941, 9.269], [4.051, 0.118, 8.903]], "Sn": [[8.248, 0.994, 1.785], [3.436, 1.59, 7.677], [0.519, 6.315, 6.703], [0.325, 1.859, 0.874], [1.49, 9.855, 6.156], [2.207, 7.645, 1.833], [5.646, 0.986, 9.937], [5.01, 8.902, 1.109], [5.225, 2.87, 2.165], [3.668, 7.499, 5.964], [8.865, 3.678, 6.014], [10.024, 7.455, 3.313], [8.728, 1.145, 8.967]]}}, "run_times": ["melt and quench on the learned potential PET-MAD-S 1.6 (with VASP's single points, to correct its pressure), 6 runs (99 atoms): 2,706 to 5,114 s each on 16 vCPUs (AMD EPYC, Intel Xeon).", "r²SCAN+rVV10 relaxation in VASP, 6 runs (99 atoms): 707 to 5,356 s each on 16 vCPUs (AMD EPYC, Intel Xeon).", "r²SCAN response to a field in VASP, 4 runs (99 atoms): 2,275 to 4,298 s each on 16 vCPUs (AMD EPYC).", "r²SCAN+rVV10 force constants in VASP, 4 runs (99 atoms): 1,241 to 1,595 s each on 16 vCPUs (AMD EPYC).", "r²SCAN+rVV10 elastic constants in VASP, 6 runs (99 atoms): 2,040 to 3,004 s each on 16 vCPUs (AMD EPYC, Intel Xeon).", "HSE06 levels in VASP, 4 runs (99 atoms): 238 to 356 s each on 16 vCPUs (AMD EPYC, Intel Xeon).", "r²SCAN optical spectrum in VASP, 4 runs (99 atoms): 1,304 to 2,992 s each on 16 vCPUs (AMD EPYC)."]}